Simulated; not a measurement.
{"material": "amorphous SiO₂/largely crystalline HfO₂ with an oxide layer of 50% Ca and 50% Dy", "family": "dipole layers between amorphous silica and largely crystalline hafnia", "design": {"dopant": "Ca", "codopant": "Dy", "share": 50}, "added_cations_1e14_per_cm2": {"Ca": 3.63, "Dy": 3.63}, "method": "Learned potentials made this structure. NEP89 quenched the two films, and PET-MAD relaxed them, and then, with every mass set to 25 u, melted the middle of the stack at 5000 K, held it at 3200 K for 4.5 ps, cooled it to 1400 K in 9 ps and then to 100 K, and relaxed it. r²SCAN in our DFT code at 500 eV (PAW, Γ point, dipole correction) then relaxed it for up to 12 steps, towards 0.12 eV/Å. Atoms tagged 0 stayed where the potentials put them, and those tagged 2 moved as one body. The undoped stacks' and crystalline oxides' values were calculated beforehand in our DFT code, with the same PAW files. A threshold shift is the vacuum step of a blank, which is the same stack with a layer of HfO₂, less this stack's. The learned potential is poor for open 4f shells, so it melted Y in place of Dy, and only the DFT relaxation tells the two apart. There Dy is trivalent, with its 4f electrons held in the core, so their levels are left out of the gap.", "check_against_measurements": "This method missed its check: for six elements, differences between mean shifts were 0.32 V off, where 0.25 was allowed and predicting no change gives 0.44. That supports a large change's direction, and not its size. The other quantities are unchecked. No measured shift was compared for Ca. Measured with Dy alone, in other stacks: about −0.25 V from a 1 nm cap, of which an unknown share reached the interface (Van Elshocht et al., Journal of Vacuum Science and Technology B 27, 209, 2009).", "limits": "There is no silicon channel, gate metal or fixed charge, and the layer was put at the interface by hand. The potentials have no explicit long-range electrostatics. PET-MAD's energies favour large dipoles more than r²SCAN's do, so it probably exaggerates differences between layers. The slab's free faces can set its gap. The melt's height is fixed by an assumed volume for each oxide, which the added thickness mostly repeats.", "note": "This is one small glass. Its step scatters from glass to glass by 0.6 to 1.2 V, depending on the layer, so only the mean of many is a prediction. A state's shares are as our DFT code divides it among the atoms, and another division would give other shares.", "caution": "Some of these results are doubtful; see the notes after them.", "zero_of_the_shifts": "The blank only adds HfO₂ to HfO₂, which should shift nothing, yet its vacuum step lies 0.26 ± 0.05 V from that of the stack with no layer, for an unknown cause. So the zero of these shifts is unsure by about that much, and those from the blank were mostly more negative than the measured ones.", "threshold_shift_of_all_cells_V": {"mean": -0.68, "standard_error": 0.082, "cells": 128, "mean_from_the_stack_with_no_layer": -0.415}, "r2SCAN": {"vacuum_step_hafnia_less_silica_eV": 0.672, "slab_gap_eV": 3.465, "highest_filled_state_shares": {"O": 0.95, "Si": 0.0, "Hf": 0.05, "Ca": 0.0, "Dy": 0.0}, "lowest_empty_state_shares": {"O": 0.69, "Si": 0.21, "Hf": 0.0, "Ca": 0.09, "Dy": 0.0}, "threshold_shift_V": -2.595, "largest_force_left_eV_per_angstrom": 0.074, "dopants": {"Ca": {"effective_coordination_number": 4.25, "oxygen_bond_angstrom": 2.29, "share_of_its_oxygens_on_Si": 0.79, "share_of_its_oxygens_on_Hf": 0.21}, "Dy": {"effective_coordination_number": 5.93, "oxygen_bond_angstrom": 2.309, "share_of_its_oxygens_on_Si": 0.21, "share_of_its_oxygens_on_Hf": 0.74}}, "Si_O_Si_bridges": 44, "oxygens_on_one_Si": 9, "O_O_bonds": 0}, "structure_from_the_learned_potentials": {"cell_angstrom": [10.5, 10.5, 29.0], "elements": "O O O O O Si O Si O O O O Si O Si O Si O Si O O O O Si O Si Si Si O Si O O O Si O Si Si O Si Si O O Si O O Si O Si O O O O O O O Si Si O O O O Si O O O O O O Si O O Si O O O O Hf O Hf Hf Hf Hf O O O O O O O Hf O O O O O O Hf O Hf Hf O O O O O O Hf O O O O Hf O Hf O O O Hf O Hf O O O O Hf O O O O O Hf Hf Hf O O Hf Hf O O Hf O Hf Hf Hf Ca O Dy O Dy Dy O Dy O O Ca O O O O Ca O Ca", "tags": "111010001010100110011111111010010001111111010010001100111010000001000010112111222221212221211121221211112122112121212222221122122212111112112112111111111111111111", "positions_angstrom": [[3.295, 2.054, 9.88], [2.338, 7.654, 9.87], [6.522, 8.976, 10.904], [7.817, 4.798, 8.101], [2.116, 2.916, 12.148], [1.522, 1.25, 6.35], [5.402, 3.393, 7.844], [4.64, 0.647, 6.481], [6.935, 0.516, 12.577], [2.52, 8.545, 5.53], [3.898, 4.661, 9.862], [1.077, 5.396, 6.831], [4.243, 0.772, 9.497], [9.558, 6.74, 8.062], [8.636, 4.002, 6.945], [9.334, 1.133, 12.216], [2.324, 4.329, 13.064], [3.071, 0.876, 6.236], [10.462, 2.067, 8.703], [0.744, 8.89, 13.66], [9.726, 7.002, 12.457], [7.569, 6.772, 9.813], [6.605, 2.945, 13.744], [9.821, 5.436, 11.966], [3.883, 3.425, 13.664], [9.987, 8.56, 12.739], [5.784, 10.127, 11.797], [1.106, 8.886, 6.247], [5.162, 6.731, 10.723], [4.436, 5.568, 5.849], [0.708, 10.421, 5.787], [9.584, 1.029, 9.606], [4.964, 9.688, 5.848], [10.241, 6.297, 6.643], [1.336, 2.779, 5.744], [8.342, 0.388, 13.369], [4.536, 5.362, 11.219], [1.251, 0.768, 11.134], [5.375, 3.97, 13.531], [10.163, 0.386, 11.022], [3.236, 5.455, 12.15], [9.642, 5.314, 10.237], [2.011, 4.146, 6.377], [10.054, 9.305, 11.248], [1.316, 8.785, 7.874], [4.153, 4.334, 8.329], [4.608, 9.71, 12.757], [5.995, 3.208, 6.32], [0.04, 7.7, 5.865], [4.352, 5.691, 7.47], [7.042, 6.971, 12.52], [8.444, 1.254, 14.687], [7.597, 3.036, 6.214], [9.241, 5.176, 5.975], [3.151, 10.106, 9.535], [1.931, 2.227, 10.743], [6.641, 7.362, 11.049], [9.753, 3.099, 7.686], [8.712, 9.315, 13.488], [5.626, 4.54, 5.455], [3.855, 8.33, 7.769], [4.02, 8.399, 6.139], [4.667, 7.1, 5.403], [5.421, 1.825, 5.716], [1.115, 1.322, 7.895], [5.357, 0.756, 10.656], [2.792, 3.655, 7.73], [5.012, 0.698, 8.065], [2.661, 8.774, 8.791], [3.067, 4.83, 5.335], [5.62, 4.333, 11.878], [8.626, 5.834, 9.03], [6.153, 10.253, 16.771], [9.157, 10.132, 16.905], [2.276, 1.891, 23.664], [2.284, 0.214, 20.04], [4.066, 9.546, 19.598], [6.104, 7.451, 16.151], [7.525, 8.289, 23.237], [2.274, 5.703, 22.142], [0.525, 8.29, 23.24], [0.525, 3.038, 23.239], [7.525, 6.816, 21.849], [9.537, 0.088, 19.886], [0.524, 9.54, 21.655], [8.917, 7.519, 15.806], [0.526, 1.567, 21.849], [5.776, 7.144, 23.663], [0.526, 4.29, 21.656], [7.512, 2.822, 15.638], [9.273, 9.583, 23.61], [5.641, 2.675, 16.246], [2.312, 5.436, 20.017], [2.361, 8.183, 19.672], [9.274, 1.891, 23.663], [5.771, 2.963, 19.41], [4.026, 8.289, 23.24], [7.524, 1.566, 21.849], [5.578, 1.481, 17.884], [5.774, 5.702, 22.141], [3.735, 2.744, 17.87], [2.241, 2.922, 19.879], [5.708, 5.529, 19.986], [7.302, 5.021, 17.951], [2.274, 7.142, 23.665], [5.574, 5.194, 14.542], [5.774, 0.453, 22.138], [9.275, 7.142, 23.664], [5.583, 0.307, 19.868], [4.71, 8.125, 18.405], [4.023, 4.288, 21.658], [0.632, 9.268, 19.542], [7.524, 9.54, 21.653], [2.139, 6.693, 18.3], [4.023, 9.539, 21.656], [2.554, 10.093, 15.339], [2.272, 9.584, 23.613], [2.274, 0.454, 22.14], [0.525, 6.817, 21.85], [9.275, 0.454, 22.138], [5.775, 1.893, 23.664], [5.774, 4.334, 23.615], [0.529, 2.471, 17.944], [9.287, 5.352, 19.9], [7.525, 3.038, 23.24], [4.025, 1.566, 21.85], [0.763, 5.2, 17.925], [4.024, 6.815, 21.853], [7.522, 4.29, 21.656], [2.272, 4.333, 23.616], [7.546, 3.946, 19.603], [9.275, 5.703, 22.14], [5.909, 6.535, 18.123], [0.932, 10.434, 17.908], [3.979, 5.485, 17.909], [2.246, 1.504, 18.428], [3.985, 4.117, 19.506], [9.274, 4.332, 23.612], [3.807, 0.174, 17.874], [9.477, 1.164, 18.225], [5.775, 9.584, 23.612], [0.464, 3.998, 19.541], [7.637, 8.843, 16.767], [4.025, 3.038, 23.24], [3.684, 4.194, 15.893], [1.9, 4.625, 14.552], [7.55, 6.195, 14.439], [7.629, 7.677, 18.341], [4.233, 9.056, 16.249], [9.249, 6.09, 17.54], [9.211, 2.813, 19.63], [0.754, 9.048, 16.027], [8.441, 4.546, 15.679], [2.462, 7.697, 16.607], [7.576, 2.884, 11.805], [0.859, 5.014, 12.118], [7.71, 1.997, 17.606], [0.799, 2.975, 9.807], [8.675, 4.593, 12.645], [1.617, 5.706, 10.068], [0.232, 7.786, 18.226], [2.542, 10.246, 13.173]]}, "structure_after_r2SCAN": {"cell_angstrom": [10.5, 10.5, 29.0], "elements": "O O O O O Si O Si O O O O Si O Si O Si O Si O O O O Si O Si Si Si O Si O O O Si O Si Si O Si Si O O Si O O Si O Si O O O O O O O Si Si O O O O Si O O O O O O Si O O Si O O O O Hf O Hf Hf Hf Hf O O O O O O O Hf O O O O O O Hf O Hf Hf O O O O O O Hf O O O O Hf O Hf O O O Hf O Hf O O O O Hf O O O O O Hf Hf Hf O O Hf Hf O O Hf O Hf Hf Hf Ca O Dy O Dy Dy O Dy O O Ca O O O O Ca O Ca", "tags": "111010001010100110011111111010010001111111010010001100111010000001000010112111222221212221211121221211112122112121212222221122122212111112112112111111111111111111", "positions_angstrom": [[3.292, 2.03, 9.892], [2.347, 7.661, 9.873], [6.467, 8.929, 10.786], [7.817, 4.798, 8.101], [2.031, 2.765, 12.153], [1.522, 1.25, 6.35], [5.402, 3.393, 7.844], [4.64, 0.647, 6.481], [6.952, 0.379, 12.542], [2.52, 8.545, 5.53], [3.882, 4.628, 9.853], [1.077, 5.396, 6.831], [4.257, 0.766, 9.504], [9.558, 6.74, 8.062], [8.636, 4.002, 6.945], [9.326, 1.021, 12.135], [2.326, 4.164, 13.041], [3.071, 0.876, 6.236], [10.462, 2.067, 8.703], [0.763, 8.728, 13.472], [9.69, 6.89, 12.301], [7.559, 6.735, 9.817], [6.652, 2.778, 13.621], [9.801, 5.311, 11.884], [3.902, 3.218, 13.523], [9.971, 8.44, 12.599], [5.783, 10.064, 11.738], [1.106, 8.886, 6.247], [5.137, 6.654, 10.728], [4.436, 5.568, 5.849], [0.708, 10.421, 5.787], [9.546, 1.009, 9.541], [4.964, 9.688, 5.848], [10.241, 6.297, 6.643], [1.336, 2.779, 5.744], [8.37, 0.267, 13.311], [4.536, 5.276, 11.226], [1.215, 0.667, 11.014], [5.399, 3.768, 13.446], [10.127, 0.287, 10.923], [3.218, 5.324, 12.141], [9.674, 5.25, 10.159], [2.011, 4.146, 6.377], [9.994, 9.203, 11.105], [1.316, 8.785, 7.874], [4.153, 4.334, 8.329], [4.592, 9.63, 12.657], [5.995, 3.208, 6.32], [0.04, 7.7, 5.865], [4.352, 5.691, 7.47], [7.003, 6.991, 12.501], [8.518, 1.133, 14.617], [7.597, 3.036, 6.214], [9.241, 5.176, 5.975], [3.174, 10.096, 9.53], [1.899, 2.14, 10.722], [6.603, 7.329, 11.026], [9.753, 3.099, 7.686], [8.745, 9.2, 13.399], [5.626, 4.54, 5.455], [3.855, 8.33, 7.769], [4.02, 8.399, 6.139], [4.667, 7.1, 5.403], [5.421, 1.825, 5.716], [1.115, 1.322, 7.895], [5.398, 0.759, 10.637], [2.792, 3.655, 7.73], [5.012, 0.698, 8.065], [2.661, 8.774, 8.791], [3.067, 4.83, 5.335], [5.627, 4.223, 11.811], [8.626, 5.834, 9.03], [6.229, 9.938, 16.572], [9.212, 9.819, 16.679], [2.353, 1.498, 23.427], [2.35, -0.171, 19.805], [4.134, 9.171, 19.369], [6.214, 7.158, 15.935], [7.602, 7.896, 23.0], [2.351, 5.309, 21.904], [0.602, 7.897, 23.002], [0.602, 2.645, 23.002], [7.602, 6.423, 21.612], [9.602, -0.3, 19.642], [0.601, 9.147, 21.417], [8.993, 7.254, 15.617], [0.603, 1.174, 21.612], [5.853, 6.751, 23.426], [0.603, 3.897, 21.419], [7.559, 2.665, 15.557], [9.35, 9.19, 23.373], [5.684, 2.393, 16.079], [2.376, 5.059, 19.776], [2.441, 7.81, 19.425], [9.351, 1.498, 23.426], [5.829, 2.6, 19.223], [4.103, 7.896, 23.003], [7.601, 1.173, 21.612], [5.632, 1.132, 17.7], [5.851, 5.309, 21.904], [3.795, 2.376, 17.675], [2.304, 2.536, 19.662], [5.784, 5.169, 19.748], [7.354, 4.619, 17.7], [2.352, 6.749, 23.428], [5.57, 4.965, 14.483], [5.851, 0.06, 21.901], [9.352, 6.749, 23.427], [5.655, -0.068, 19.613], [4.814, 7.777, 18.166], [4.1, 3.895, 21.421], [0.709, 8.897, 19.327], [7.601, 9.146, 21.416], [2.203, 6.327, 18.068], [4.1, 9.146, 21.418], [2.587, 9.797, 15.207], [2.349, 9.191, 23.376], [2.351, 0.06, 21.902], [0.602, 6.424, 21.613], [9.352, 0.061, 21.901], [5.852, 1.5, 23.426], [5.851, 3.941, 23.378], [0.603, 2.115, 17.708], [9.348, 4.963, 19.635], [7.602, 2.645, 23.002], [4.102, 1.173, 21.613], [0.835, 4.838, 17.692], [4.102, 6.422, 21.616], [7.6, 3.896, 21.419], [2.349, 3.94, 23.379], [7.635, 3.542, 19.366], [9.352, 5.31, 21.903], [5.981, 6.158, 17.927], [0.989, 10.069, 17.692], [4.051, 5.13, 17.7], [2.304, 1.131, 18.211], [4.048, 3.743, 19.3], [9.351, 3.939, 23.375], [3.87, -0.192, 17.654], [9.553, 0.816, 18.016], [5.852, 9.191, 23.375], [0.538, 3.632, 19.311], [7.703, 8.522, 16.624], [4.102, 2.645, 23.003], [3.71, 3.826, 15.802], [1.927, 4.421, 14.531], [7.543, 6.02, 14.338], [7.699, 7.291, 18.153], [4.296, 8.73, 16.043], [9.315, 5.738, 17.313], [9.313, 2.424, 19.445], [0.796, 8.685, 15.868], [8.536, 4.37, 15.476], [2.547, 7.366, 16.397], [7.548, 2.727, 11.662], [0.829, 4.894, 12.11], [7.777, 1.731, 17.454], [0.795, 2.948, 9.808], [8.597, 4.488, 12.475], [1.638, 5.714, 10.145], [0.302, 7.433, 17.986], [2.527, 10.122, 13.106]]}, "notes_on_the_results": {"known_limit": "Where our DFT code holds a lanthanide's 4f shell in the core, it uses pslibrary's PAW files with an added f projector. That projector was set by agreement with VASP, so a repeat in VASP isn't wholly independent. "}, "run_times": ["melt and quench of 2 cells with the learned potential PET-MAD, 64 runs (162 atoms): 2,986 to 5,353 s each on 4 vCPUs (AMD EPYC, Intel Xeon).", "r²SCAN relaxation in our DFT code, 128 runs (162 atoms): 137 to 1,012 s each on 16 vCPUs (AMD EPYC, Intel Xeon).", "HSE06 single point in our DFT code, 4 runs (162 atoms): 480 to 729 s each on 16 vCPUs (AMD EPYC)."]}